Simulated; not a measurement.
{"film": "amorphous InGaZnO₄", "defect": "one added H", "series": "Added H atoms in amorphous InGaZnO₄, from site to site", "method": "Plane-wave PAW DFT in our DFT code, at the one k-point (¼, ¼, ¼) and at the film's own fixed lattice. r²SCAN found the structures, with the middle of a smooth cutoff at 330 eV in the searches and then at 540 eV. HSE06, DD-PBE0 and HISS are single points at those structures, at 510 eV. DD-PBE0 has 1/ε∞ = 0.276 of exact exchange, by the film's calculated ε∞, and HISS is a double range-separated hybrid. An even number of electrons was relaxed without spin, and then tested for a lower magnetic state in r²SCAN, but in the hybrids only at saddles with a narrow gap. \"HSE06, relaxed\" is no single point, but has each structure converged again in HSE06. At each charge DFT relaxed starting structures about the site, and for a full shell that stayed there a learned potential proposed more. The lowest form at the site was taken, which needn't be the lowest in the cell. Where hops were searched, it then settled, step by step, into any lower minimum that it reaches with its electrons kept, either over less than 0.2 eV or, if that minimum is no hop away, by a way no higher than its lowest hop. Values are for the settled form unless they say otherwise. H was searched throughout one sphere, of radius 3.5 Å about an O, so its forms lie at different places. At +1 it's a hydroxyl. At −1 it was searched as H⁻ on metal, and separately as a hydroxyl beside two electrons that metals trap within 4.2 Å of the H, and a level takes the lower of those in each method unless it says otherwise. That second search mostly began by drawing two metals together as the O between them made way. It had no learned potential, hops or settling, so how fast its form arises is unknown, and charge 0 wasn't started from it. A hop moves an O or H by over 1.5 Å to another site, or changes what an H is bonded to. It keeps any trapped electrons at every minimum and saddle on its way, and in r²SCAN has a barrier back of at least 0.15 eV. Its barrier is r²SCAN's highest saddle over the start, with no zero-point energy or correction for images. Where it has several, those within 0.1 eV of that one were tested too, and some lower ones, as where its prefactor is large. Its rate adds the waiting time over any of them that lengthens the wait by a quarter or more in some method. An untested one may still be the slowest. A rate is along that one way, and counts no time in any minimum but the start. A hop's end may fall further. A single hop may be undone, so these aren't the activation energies of diffusion. Climbing-image nudged elastic bands (NEBs) ran towards the likeliest neighbouring minima. A saddle was sought at each hump, and any that converged was relaxed down both sides, until saddles, or NEBs with no hump, joined the two ends, or a few rounds had run. The lowest hops found are given, with each sort of end in turn. Rates are from harmonic transition-state theory with quantum modes and no thermal expansion, times Skodje and Truhlar's tunnelling factor for a parabolic barrier. A prefactor is one saddle's rate divided by exp(−barrier/kT), so it includes the zero-point energy, which the barrier leaves out. Every method's rate has r²SCAN's prefactor, in which any other mode within 15 cm⁻¹ of zero counts as 15. The modes are the whole cell's, at the lower cutoff. Structures and charges are r²SCAN's. In, Ga and Zn count as bonded to O within 2.65, 2.35 and 2.5 Å, and to H within 2.45, 2.2 and 2.25. A bond to O is broken or made if it passes that by 0.15 Å on both sides. Coordinates are in Å from the O, the vacant site, the H or the middle of two H.", "film's_making": "The film is modelled by 8 cubic, periodic and stoichiometric cells of 168 atoms, with no surface and no hydrogen of their own. A learned potential cooled each from a melt, at 10 K/ps from 1,900 to 700 K, at no pressure. r²SCAN relaxed the cells to zero pressure, though a cube keeps a shear stress of about 1 GPa, and aged them: it put a vacancy (neutral, and +2) or a proton at each O, or a hydride beside each metal atom, relaxed, undid that and relaxed again, and kept any form that was over 0.04 eV lower with no O–O or metal–metal bond. A wider search can still find lower ones. A sputtered or ALD film isn't made so, and its structure may differ.", "known_errors": "At 34 sites r²SCAN's search was repeated with twice the effort and another seed. Of their 50 lowest barriers, 37 stayed within 0.05 eV. The rest moved by a median of 24%, and three several-fold, mostly as the defect began in another form. At the full cutoff and with opposite finite differences, 12 hops' r²SCAN prefactors moved by 0.08 of a decade (root mean square; 20%), but the harmonic approximation itself wasn't tested. Converged again in cells eight times as large, in r²SCAN at the lower cutoff, 61 barriers moved by 0.10 eV (root mean square; 12% of their mean), and most where the defect rearranges the film widely. Nine more had saddles whose filled level lay over r²SCAN's conduction edge or within 0.3 eV of it, and at least four of those ionised. Even with their electrons kept at the defect, the nine fell by 25% on average (17% in HSE06 at those structures), and two by over 75%. At the same structures, 31 r²SCAN barriers differed in VASP by 0.05 eV (root mean square; 6%). Against the RPA at the same structures, 36 barriers of defects with H were on average 12% lower in r²SCAN, and 7 to 8% in HSE06 and DD-PBE0, while HISS's scattered by 12%. For 24 of bare vacancies, the root mean square difference was 5% in HSE06 and DD-PBE0, 10% in r²SCAN and 14% in HISS. ", "lab_check": "We found no measurement of single hops in a film, or of H⁻'s, so only H⁺'s long-range diffusion was tested. For H⁺ in crystalline In₂O₃, HSE06's diffusivity at 450 °C was 6 times the measured one, within our bar of 30 times, but its activation energy was 44% (0.21 eV) too high, which misses our bar of 25%. In amorphous InGaZnO₄, HSE06's diffusivity (a geometric mean of eight cells) was off from four measured ones by a factor of 12 (from the logarithms' root mean square), within the bar of 30, being about 12 times too low at 100 °C and 19 times too high at 400. Its activation energy was 54% (0.44 eV) over the slope through those four, which misses the bar of 25%, and the other methods' were 46 to 68% over. The search was widened after the first comparison, in which HSE06 had a factor of 14 and 61%. The four are from one study, by way of a later paper's figure, of films rich in H whose ratio we took to be 1:1:1, and don't lie on one line: deuterium's slope up to 200 °C is 0.89 eV, and H's from 300 °C is 1.29. In crystalline ZnO, where we set no bar as measured slopes disagree, HSE06's diffusivity at 300 °C was about 85 times two measured ones, which traps may lower. Models of films' anneals and transistors' drift that were built on like calculations have missed their tests against measurements.", "cell": {"atoms": "In24 Ga24 Zn24 O96", "side_Å": 12.93, "film's_density_g/cm³": 5.84}, "site": "cell 1, site 162, an O that was chosen at random, apart from its cell's others, but its defect then led to a lower form of the cell, in which it needn't be a typical one", "charges": [{"charge": "+1", "start": {"hydrogen_is": "a hydroxyl", "hydrogen": [{"nearest_O_Å": 0.983, "next_O_Å": 1.8, "between_those_O_Å": 2.72, "nearest_O's_metals": "Ga at 2.02 Å (5 O), In at 2.28 Å (6 O), In at 2.33 Å (5 O)", "Bader_charge_e": 0.61}]}, "search": "15 relaxations at neighbouring places, 26 NEBs and 34 saddles", "hops": [{"hop": "the proton moves to another O", "saddles_on_the_way": 3, "at_the_highest": "H turns on its O", "H_moves_Å": [2.97], "film's_change": {"furthest_move": "In by 0.76 Å", "move_over_0.5_Å": "1 In and 1 O", "bonds_broken": "1 In–O and 1 Ga–O", "bonds_made": "1 In–O"}, "saddle": {"its_unstable_mode_moves_most": "H", "hydrogen": [{"nearest_O_Å": 0.973, "next_O_Å": 2.06, "between_those_O_Å": 2.92, "nearest_O's_metals": "Ga at 2.01 Å (5 O), In at 2.13 Å (5 O)", "Bader_charge_e": 0.57}], "atoms_within_3.5_Å_of_the_moving_H_xyz": "H 0.00 0.00 0.00; O -0.37 -0.07 0.90; O -0.43 0.21 -2.00; In -0.13 2.02 -1.20; In -0.36 -2.20 1.05; O 2.45 0.30 -0.28; Ga -1.59 1.38 1.56; O -0.30 2.72 0.74; O -0.88 -2.67 -1.01; O 1.62 -2.56 0.43; Ga 2.59 -1.49 -0.69; In -1.96 -1.20 -2.35; O -2.61 -0.08 2.26", "imaginary_wavenumber_cm⁻¹": 371}, "end": {"hydrogen_is": "a hydroxyl", "hydrogen": [{"nearest_O_Å": 0.989, "next_O_Å": 1.64, "between_those_O_Å": 2.6, "nearest_O's_metals": "Zn at 2.01 Å (4 O), In at 2.12 Å (6 O), In at 2.50 Å (6 O)", "Bader_charge_e": 0.58}]}, "end_over_the_start_eV": {"r²SCAN": 0.08, "HSE06": 0.04, "DD-PBE0": 0.03, "HISS": 0.0, "HSE06, relaxed": 0.04}, "barrier_eV": {"r²SCAN": 0.57, "HSE06": 0.47, "DD-PBE0": 0.45, "HISS": 0.37, "HSE06, relaxed": 0.46}, "barrier's_range_across_methods": {"eV": 0.2, "percent_of_their_mean": 43}, "zero-point_change_eV": 0.02, "other_saddles_that_slow_it": [{"over_r²SCAN's_highest_eV": {"r²SCAN": -0.13, "HSE06": -0.04, "DD-PBE0": -0.02, "HISS": 0.04}, "imaginary_wavenumber_cm⁻¹": 96, "zero-point_change_eV": 0.02, "prefactor_THz": {"100 °C": 1.9, "250 °C": 2.3, "400 °C": 2.5}}], "rates": {"100 °C": {"prefactor_THz": 7.8, "log10_of_the_rate_per_second": {"r²SCAN": 5.1, "HSE06": 6.2, "DD-PBE0": 6.3, "HISS": 6.7, "HSE06, relaxed": 6.3}, "range_in_decades": 1.5, "H's_rate_over_D's": 1.3}, "250 °C": {"prefactor_THz": 9.6, "log10_of_the_rate_per_second": {"r²SCAN": 7.4, "HSE06": 8.0, "DD-PBE0": 8.1, "HISS": 8.3, "HSE06, relaxed": 8.1}, "range_in_decades": 1.0, "H's_rate_over_D's": 1.2}, "400 °C": {"prefactor_THz": 11.0, "log10_of_the_rate_per_second": {"r²SCAN": 8.6, "HSE06": 9.0, "DD-PBE0": 9.1, "HISS": 9.3, "HSE06, relaxed": 9.1}, "range_in_decades": 0.7, "H's_rate_over_D's": 1.2}}, "notes": ["Its rates, and H's over D's (in r²SCAN), count the other saddle given too, while the barrier and the prefactor beside them are those of r²SCAN's highest alone. A height over it is from single points at both saddles, as the search left them, with spin tested only at a narrow gap. Relaxed HSE06 takes HSE06's."]}, {"hop": "the proton moves to another O", "saddles_on_the_way": 1, "H_moves_Å": [2.47], "film's_change": {"furthest_move": "O by 0.41 Å", "bonds_broken": "1 Ga–O"}, "saddle": {"its_unstable_mode_moves_most": "H", "hydrogen": [{"nearest_O_Å": 1.198, "next_O_Å": 1.33, "between_those_O_Å": 2.52, "nearest_O's_metals": "Zn at 2.07 Å (4 O), In at 2.13 Å (5 O), In at 2.15 Å (5 O)", "Bader_charge_e": 0.61}], "atoms_within_3.5_Å_of_the_moving_H_xyz": "H 0.00 0.00 0.00; O 0.83 0.63 0.59; O -0.80 -0.70 -0.80; In 2.36 -0.60 -0.22; Ga -2.48 -0.30 -0.13; O -0.91 1.92 -1.38; In 0.56 2.63 -0.14; O 1.51 -2.08 0.99; O -2.35 0.85 1.35; Zn 1.07 0.51 2.64; In -0.80 0.35 -2.77; O -0.42 -0.76 2.87; O 1.81 -1.17 -2.13; Ga 0.21 -2.35 2.23", "imaginary_wavenumber_cm⁻¹": 1052}, "end": {"hydrogen_is": "a hydroxyl", "hydrogen": [{"nearest_O_Å": 0.977, "next_O_Å": 2.44, "between_those_O_Å": 2.88, "nearest_O's_metals": "Zn at 2.07 Å (4 O), In at 2.19 Å (5 O), In at 2.20 Å (5 O)", "Bader_charge_e": 0.6}]}, "end_over_the_start_eV": {"r²SCAN": 0.18, "HSE06": 0.18, "DD-PBE0": 0.18, "HISS": 0.18, "HSE06, relaxed": 0.18}, "barrier_eV": {"r²SCAN": 0.6, "HSE06": 0.63, "DD-PBE0": 0.65, "HISS": 0.75, "HSE06, relaxed": 0.61}, "barrier's_range_across_methods": {"eV": 0.15, "percent_of_their_mean": 24}, "zero-point_change_eV": -0.11, "rates": {"100 °C": {"prefactor_THz": 200.0, "log10_of_the_rate_per_second": {"r²SCAN": 6.2, "HSE06": 5.8, "DD-PBE0": 5.5, "HISS": 4.2, "HSE06, relaxed": 6.0}, "range_in_decades": 2.1, "H's_rate_over_D's": 5.1}, "250 °C": {"prefactor_THz": 53.0, "log10_of_the_rate_per_second": {"r²SCAN": 8.0, "HSE06": 7.7, "DD-PBE0": 7.5, "HISS": 6.5, "HSE06, relaxed": 7.8}, "range_in_decades": 1.5, "H's_rate_over_D's": 3.0}, "400 °C": {"prefactor_THz": 28.0, "log10_of_the_rate_per_second": {"r²SCAN": 9.0, "HSE06": 8.7, "DD-PBE0": 8.6, "HISS": 7.8, "HSE06, relaxed": 8.9}, "range_in_decades": 1.1, "H's_rate_over_D's": 2.4}}}, {"hop": "the proton moves to another O", "saddles_on_the_way": 2, "H_moves_Å": [2.77], "film's_change": {"furthest_move": "Zn by 0.74 Å", "move_over_0.5_Å": "1 Zn", "bonds_broken": "1 In–O, 1 Ga–O and 1 Zn–O"}, "saddle": {"its_unstable_mode_moves_most": "H", "hydrogen": [{"nearest_O_Å": 1.18, "next_O_Å": 1.28, "between_those_O_Å": 2.42, "nearest_O's_metals": "Ga at 1.90 Å (4 O), In at 2.28 Å (6 O), In at 2.41 Å (5 O)", "Bader_charge_e": 0.6}], "atoms_within_3.5_Å_of_the_moving_H_xyz": "H 0.00 0.00 0.00; O 0.13 0.25 1.15; O -0.01 0.18 -1.27; In 0.44 2.03 -0.44; In -0.03 -1.97 1.65; O -0.44 -2.60 -0.41; In -1.51 -1.21 -1.86; Ga -1.22 1.09 2.18; O 3.02 0.34 0.36; Zn 1.26 -0.56 -2.83; O -3.05 -0.92 -0.36; O -1.91 -0.67 2.55; O 2.00 -2.44 1.12; Ga 3.03 -1.45 -0.02; O -2.77 1.59 1.31; O 0.26 3.22 1.22; O 2.53 -1.57 -1.77", "imaginary_wavenumber_cm⁻¹": 890}, "end": {"hydrogen_is": "a hydroxyl", "hydrogen": [{"nearest_O_Å": 0.981, "next_O_Å": 1.97, "between_those_O_Å": 2.92, "nearest_O's_metals": "In at 2.12 Å (5 O), In at 2.17 Å (6 O)", "Bader_charge_e": 0.58}]}, "end_over_the_start_eV": {"r²SCAN": -0.11, "HSE06": -0.2, "DD-PBE0": -0.22, "HISS": -0.29, "HSE06, relaxed": -0.2}, "barrier_eV": {"r²SCAN": 0.65, "HSE06": 0.54, "DD-PBE0": 0.54, "HISS": 0.51, "HSE06, relaxed": 0.54}, "barrier's_range_across_methods": {"eV": 0.14, "percent_of_their_mean": 25}, "zero-point_change_eV": -0.08, "other_saddles_that_slow_it": [{"over_r²SCAN's_highest_eV": {"r²SCAN": -0.08, "HSE06": -0.07, "DD-PBE0": -0.09, "HISS": -0.14}, "imaginary_wavenumber_cm⁻¹": 371, "zero-point_change_eV": 0.02, "prefactor_THz": {"100 °C": 7.8, "250 °C": 9.6, "400 °C": 11.0}}], "rates": {"100 °C": {"prefactor_THz": 110.0, "log10_of_the_rate_per_second": {"r²SCAN": 4.9, "HSE06": 6.3, "DD-PBE0": 6.5, "HISS": 7.1, "HSE06, relaxed": 6.3}, "range_in_decades": 2.2, "H's_rate_over_D's": 2.6}, "250 °C": {"prefactor_THz": 39.0, "log10_of_the_rate_per_second": {"r²SCAN": 7.1, "HSE06": 8.1, "DD-PBE0": 8.2, "HISS": 8.6, "HSE06, relaxed": 8.1}, "range_in_decades": 1.5, "H's_rate_over_D's": 2.2}, "400 °C": {"prefactor_THz": 23.0, "log10_of_the_rate_per_second": {"r²SCAN": 8.3, "HSE06": 9.1, "DD-PBE0": 9.1, "HISS": 9.5, "HSE06, relaxed": 9.1}, "range_in_decades": 1.2, "H's_rate_over_D's": 1.9}}, "notes": ["Its rates, and H's over D's (in r²SCAN), count the other saddle given too, while the barrier and the prefactor beside them are those of r²SCAN's highest alone. A height over it is from single points at both saddles, as the search left them, with spin tested only at a narrow gap. Relaxed HSE06 takes HSE06's."]}]}, {"charge": "−1", "start": {"hydrogen_is": "H on metal", "hydrogen": [{"nearest_O_Å": 2.556, "its_metals": "Zn at 1.60 Å (3 O), In at 1.96 Å (4 O)", "Bader_charge_e": -0.43}]}, "search": "22 relaxations at neighbouring places, 11 NEBs and 16 saddles", "ionising": "It can give electrons to the conduction band, as it becomes a hydroxyl. In r²SCAN the lowest such way found has its top 1.06 eV over the start. That is only an upper bound, and has no rate, since the band lies well over its true edge at this k-point. That way is lower than any hop that was found at this charge, so in r²SCAN it would probably ionise first.", "hops": [{"hop": "H moves among the metals", "saddles_on_the_way": 1, "H_moves_Å": [3.52], "film's_change": {"furthest_move": "O by 0.74 Å", "move_over_0.5_Å": "1 O and 1 Zn", "bonds_broken": "1 Zn–O", "bonds_made": "1 In–O"}, "saddle": {"its_unstable_mode_moves_most": "H", "hydrogen": [{"nearest_O_Å": 2.284, "its_metals": "Zn at 1.64 Å (3 O), Ga at 2.08 Å (4 O)", "Bader_charge_e": -0.42}], "atoms_within_3.5_Å_of_the_moving_H_xyz": "H 0.00 0.00 0.00; Zn -0.47 0.97 1.23; Ga -0.97 -1.84 0.12; O 1.54 0.47 -1.62; O -1.30 -0.87 1.74; In 2.27 1.13 0.19; O 0.52 2.55 0.21; O 0.47 -2.54 -0.84; In 0.26 2.10 -2.01; O -2.53 -1.43 -0.81; In 1.05 -1.33 -2.50; O -0.84 0.39 -2.92; O 2.88 -0.56 1.18; Zn -2.58 0.19 -1.84; O -1.92 2.09 1.79; O -3.21 1.33 -0.39", "imaginary_wavenumber_cm⁻¹": 259}, "end": {"hydrogen_is": "H on metal", "hydrogen": [{"nearest_O_Å": 2.306, "its_metals": "Zn at 1.71 Å (3 O), Zn at 1.83 Å (4 O), In at 2.08 Å (6 O)", "Bader_charge_e": -0.49}]}, "end_over_the_start_eV": {"r²SCAN": 0.78, "HSE06": 0.73, "DD-PBE0": 0.73, "HISS": 0.74, "HSE06, relaxed": 0.75}, "barrier_eV": {"r²SCAN": 1.47, "HSE06": 1.57, "DD-PBE0": 1.61, "HISS": 1.77, "HSE06, relaxed": 1.58}, "barrier's_range_across_methods": {"eV": 0.3, "percent_of_their_mean": 19}, "zero-point_change_eV": -0.07, "rates": {"100 °C": {"prefactor_THz": 67.0, "log10_of_the_rate_per_second": {"r²SCAN": -6.1, "HSE06": -7.4, "DD-PBE0": -7.9, "HISS": -10.1, "HSE06, relaxed": -7.5}, "range_in_decades": 4.0, "H's_rate_over_D's": 1.6}, "250 °C": {"prefactor_THz": 45.0, "log10_of_the_rate_per_second": {"r²SCAN": -0.5, "HSE06": -1.5, "DD-PBE0": -1.8, "HISS": -3.4, "HSE06, relaxed": -1.6}, "range_in_decades": 2.9, "H's_rate_over_D's": 1.4}, "400 °C": {"prefactor_THz": 38.0, "log10_of_the_rate_per_second": {"r²SCAN": 2.6, "HSE06": 1.8, "DD-PBE0": 1.6, "HISS": 0.3, "HSE06, relaxed": 1.8}, "range_in_decades": 2.2, "H's_rate_over_D's": 1.3}}}, {"hop": "H moves among the metals", "saddles_on_the_way": 1, "H_moves_Å": [3.46], "film's_change": {"furthest_move": "Zn by 0.53 Å", "move_over_0.5_Å": "1 Zn and 1 O", "bonds_made": "1 Zn–O"}, "saddle": {"its_unstable_mode_moves_most": "H", "hydrogen": [{"nearest_O_Å": 2.416, "its_metals": "In at 1.78 Å (4 O)", "Bader_charge_e": -0.34}], "atoms_within_3.5_Å_of_the_moving_H_xyz": "H 0.00 0.00 0.00; In 0.76 1.53 -0.50; O -1.19 1.35 -1.61; O 2.31 0.42 0.63; Zn 1.30 -0.09 2.17; In 2.27 -1.19 -0.61; O -0.37 -1.24 2.33; O -2.57 0.04 0.78; O -1.30 -1.73 -1.71; Zn -2.20 1.87 0.19; Ga -2.71 -1.11 -0.69; O 1.35 -2.74 0.47; Ga -2.11 -0.58 2.51; In -1.04 -0.27 -3.21; Ga 0.07 -2.92 1.74; O 1.26 3.20 0.63", "imaginary_wavenumber_cm⁻¹": 403}, "end": {"hydrogen_is": "H on metal", "hydrogen": [{"nearest_O_Å": 2.404, "its_metals": "In at 1.92 Å (4 O), In at 2.10 Å (5 O), In at 2.16 Å (5 O)", "Bader_charge_e": -0.49}]}, "end_over_the_start_eV": {"r²SCAN": 0.89, "HSE06": 0.87, "DD-PBE0": 0.87, "HISS": 0.91, "HSE06, relaxed": 0.89}, "barrier_eV": {"r²SCAN": 1.52, "HSE06": 1.53, "DD-PBE0": 1.56, "HISS": 1.72, "HSE06, relaxed": 1.55}, "barrier's_range_across_methods": {"eV": 0.19, "percent_of_their_mean": 12}, "zero-point_change_eV": -0.07, "rates": {"100 °C": {"prefactor_THz": 14.0, "log10_of_the_rate_per_second": {"r²SCAN": -7.4, "HSE06": -7.5, "DD-PBE0": -7.9, "HISS": -10.1, "HSE06, relaxed": -7.9}, "range_in_decades": 2.6, "H's_rate_over_D's": 1.8}, "250 °C": {"prefactor_THz": 9.4, "log10_of_the_rate_per_second": {"r²SCAN": -1.7, "HSE06": -1.8, "DD-PBE0": -2.0, "HISS": -3.6, "HSE06, relaxed": -2.0}, "range_in_decades": 1.9, "H's_rate_over_D's": 1.6}, "400 °C": {"prefactor_THz": 7.9, "log10_of_the_rate_per_second": {"r²SCAN": 1.5, "HSE06": 1.5, "DD-PBE0": 1.2, "HISS": 0.0, "HSE06, relaxed": 1.3}, "range_in_decades": 1.5, "H's_rate_over_D's": 1.5}}}]}], "note_on_the_runs": "A run of rough relaxations has up to four, with the time of all and the steps of the longest.", "run_times": ["rough r²SCAN relaxations of a search, in our DFT code, 26 runs (169 atoms): 102 to 573 s each on 8 vCPUs (AMD EPYC).", "rough r²SCAN bands, with their saddles and descents, in our DFT code, 92 runs (169 atoms): 89 to 2,681 s each on 8 vCPUs (AMD EPYC, Intel Xeon).", "r²SCAN saddle search and single point, in our DFT code, 6 runs (169 atoms): 273 to 345 s each on 8 vCPUs (AMD EPYC).", "single points in HSE06, DD-PBE0, HISS, with the search for lower states, in our DFT code, 10 runs (169 atoms): 37 to 55 s each on one H200.", "HSE06 saddle search and single point, in our DFT code, 5 runs (169 atoms): 26 to 44 s each on one H200.", "r²SCAN relaxation and single point, in our DFT code, 5 runs (169 atoms): 209 to 298 s each on 8 vCPUs (AMD EPYC).", "HSE06 relaxation and single point, in our DFT code, 5 runs (169 atoms): 21 to 32 s each on one H200.", "the whole cell's rough r²SCAN force constants, by finite differences, in our DFT code, 7 runs (169 atoms): 175 to 214 s each on one H200.", "the whole cell's rough r²SCAN force constants, by finite differences, in our DFT code, 2 runs (169 atoms): 187 to 308 s each on one H100.", "single points in r²SCAN, HSE06, DD-PBE0, HISS, with the search for lower states, in our DFT code, 4 runs (169 atoms): 41 to 57 s each on one H100."]}